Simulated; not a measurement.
{"formula": "La2Ir3Al9", "space_group": "Cmcm", "property": "plasma frequency and Fermi velocity", "method": {"name": "r²SCAN", "program": "The DFT code and BoltzTraP2 26.3.1", "known_error": "In our tests on 28 metals, its plasma frequencies missed the measured ones by 13% in the median and were mostly too high, most of all in the magnets Fe and FeSn, at 1.7 and 2.6 times the measured."}, "notes": ["BoltzTraP2 interpolated the bands from 548 irreducible k-points. The sums over the Fermi surface are at 300 K, without spin–orbit coupling. The plasma frequency is Drude's, unscreened. All electrons are taken to have one mean free path λ, which isn't calculated. Correlations that make electrons heavier are left out."], "structure": {"cell": {"a": 13.16, "b": 7.704, "c": 9.638}, "sites": [["La", "8g", 0.162, 0.1672, 0.25], ["Ir", "4a", 0, 0, 0], ["Ir", "8e", 0.3294, 0, 0], ["Al", "4c", 0, 0.8667, 0.25], ["Al", "8f", 0, 0.3348, 0.0395], ["Al", "8g", 0.1025, 0.5585, 0.25], ["Al", "16h", 0.1657, 0.1697, 0.572]], "relaxed_in": "r²SCAN", "starting_structure": "a calculated one from the Materials Project"}, "values": {"plasma_frequency_eV": 2.95, "rms_fermi_velocity_1e5_m_per_s": 4.03, "resistivity_times_mean_free_path_1e-16_ohm_m2": 24.3, "lowest_plasma_frequency_eV": 2.13, "highest_plasma_frequency_eV": 3.46, "resistivity_times_mean_free_path_along_best_axis_1e-16_ohm_m2": 18.4, "resistivity_times_mean_free_path_along_worst_axis_1e-16_ohm_m2": 45.5}, "ground_state": {"method": "r²SCAN", "program": "dft", "energy_above_hull_meV_per_atom": 0, "magnetic_order": "none"}, "notes_on_the_results": {"notes": ["The plasma frequency is 3.46 eV along a, 3.08 along b and 2.13 along c, with a root mean square of 2.95. On their own k-mesh, these sums have 0.36 states per eV and atom at the Fermi level.", "The resistivity times λ is 18.4 × 10⁻¹⁶ Ω m² along a, 21.3 along b and 45.5 along c, with a harmonic mean of 24.3."]}, "run_times": {"this_property": ["r²SCAN single point with band energies, 7 runs (28 atoms, 96 k-points): from 19 s (bands at 36 k-points) to 63 s (bands at 548 k-points) on 16 vCPUs (AMD EPYC), summing to 4.9 min.", "BoltzTraP2, band interpolation and Boltzmann transport, 4 runs (28 atoms): from 5 s (6 bands, 36 irreducible k-points) to 8 s (6 bands, 207 irreducible k-points) on 4 vCPUs (AMD EPYC), summing to 26 s.", "Together these used 80 vCPU-minutes."]}}